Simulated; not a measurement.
{"material": "amorphous SiO₂/largely crystalline HfO₂ with an oxide layer of 50% Ca and 50% Mg", "family": "dipole layers between amorphous silica and largely crystalline hafnia", "design": {"dopant": "Mg", "codopant": "Ca", "share": 50}, "added_cations_1e14_per_cm2": {"Ca": 3.63, "Mg": 3.63}, "method": "Learned potentials made this structure. NEP89 quenched the two films, and PET-MAD relaxed them, and then, with every mass set to 25 u, melted the middle of the stack at 5000 K, held it at 3200 K for 4.5 ps, cooled it to 1400 K in 9 ps and then to 100 K, and relaxed it. r²SCAN at 500 eV (PAW, Γ point, dipole correction) then relaxed it for up to 12 steps, towards 0.12 eV/Å. Atoms tagged 0 stayed where the potentials put them, and those tagged 2 moved as one body. The undoped stacks' and crystalline oxides' values were calculated beforehand in the DFT code, with the same PAW files. A threshold shift is the vacuum step of a blank, which is the same stack with a layer of HfO₂, less this stack's.", "check_against_measurements": "This method missed its check: for six elements, differences between mean shifts were 0.32 V off, where 0.25 was allowed and predicting no change gives 0.44. That supports a large change's direction, and not its size. The other quantities are unchecked. No measured shift was compared for Ca.", "limits": "There is no silicon channel, gate metal or fixed charge, and the layer was put at the interface by hand. The potentials have no explicit long-range electrostatics. PET-MAD's energies favour large dipoles more than r²SCAN's do, so it probably exaggerates differences between layers. The slab's free faces can set its gap. The melt's height is fixed by an assumed volume for each oxide, which the added thickness mostly repeats.", "note": "This is one small glass. Its step scatters from glass to glass by 0.6 to 1.2 V, depending on the layer, so only the mean of many is a prediction. A state's shares are as the DFT code divides it among the atoms, and another division would give other shares.", "zero_of_the_shifts": "The blank only adds HfO₂ to HfO₂, which should shift nothing, yet its vacuum step lies 0.26 ± 0.05 V from that of the stack with no layer, for an unknown cause. So the zero of these shifts is unsure by about that much, and those from the blank were mostly more negative than the measured ones.", "threshold_shift_of_all_cells_V": {"mean": -0.598, "standard_error": 0.076, "cells": 128, "mean_from_the_stack_with_no_layer": -0.333}, "r2SCAN": {"vacuum_step_hafnia_less_silica_eV": 0.086, "slab_gap_eV": 4.105, "highest_filled_state_shares": {"O": 0.94, "Si": 0.0, "Hf": 0.04, "Mg": 0.02, "Ca": 0.0}, "lowest_empty_state_shares": {"O": 0.67, "Si": 0.3, "Hf": 0.0, "Mg": 0.01, "Ca": 0.02}, "threshold_shift_V": -1.503, "largest_force_left_eV_per_angstrom": 0.088, "dopants": {"Ca": {"effective_coordination_number": 4.98, "oxygen_bond_angstrom": 2.35, "share_of_its_oxygens_on_Si": 0.75, "share_of_its_oxygens_on_Hf": 0.45}, "Mg": {"effective_coordination_number": 4.24, "oxygen_bond_angstrom": 1.999, "share_of_its_oxygens_on_Si": 0.67, "share_of_its_oxygens_on_Hf": 0.47}}, "Si_O_Si_bridges": 41, "oxygens_on_one_Si": 14, "O_O_bonds": 0}, "structure_from_the_learned_potentials": {"cell_angstrom": [10.5, 10.5, 28.0], "elements": "O O O O O O Si O O O O O Si Si O O Si O O Si O O Si Si O O O Si O Si Si O O O O O Si O O O Si O O Si Si Si O Si Si Si Si Si O O Si Si O O O O O Si O O Si O O O O O O O Hf O Hf Hf O Hf Hf Hf O Hf O O O O O O O Hf Hf O Hf Hf O O O O Hf O O O Hf O O O O Hf O O O O O Hf O O O Hf Hf Hf O Hf O O O Hf Hf O O O O O O O O O O Hf Hf O O O Hf O O O Mg O O Mg O Ca Mg O Ca Ca O Ca O Mg", "tags": "1101110100001111010000111111010101100110101000101111100111111001100000012111212122221221212121112122112121121112211121111222212211221222212111221111111111111111", "positions_angstrom": [[9.319, 3.363, 11.36], [9.517, 8.014, 11.042], [5.738, 10.232, 6.132], [5.286, 7.417, 11.141], [8.455, 5.46, 15.616], [3.424, 4.549, 13.984], [6.43, 6.566, 7.36], [10.278, 4.922, 13.433], [1.25, 0.537, 7.245], [0.655, 1.933, 5.125], [3.642, 8.702, 6.57], [6.142, 5.999, 8.882], [2.916, 3.365, 13.032], [4.931, 6.479, 9.868], [10.075, 1.222, 8.962], [4.77, 2.403, 9.573], [0.728, 7.141, 7.761], [2.223, 1.984, 9.254], [9.621, 7.134, 5.214], [8.644, 1.46, 8.099], [10.139, 5.967, 7.518], [3.02, 0.403, 5.452], [0.447, 6.447, 13.627], [10.481, 3.514, 12.56], [4.102, 2.964, 11.983], [5.398, 1.961, 15.809], [5.789, 9.925, 11.779], [7.092, 5.273, 14.708], [0.461, 9.756, 5.019], [6.771, 2.074, 14.953], [0.999, 1.764, 8.282], [4.428, 5.019, 10.405], [2.16, 6.698, 7.109], [0.894, 6.958, 9.363], [6.584, 3.519, 11.107], [4.944, 6.432, 6.646], [1.363, 0.512, 5.628], [7.93, 2.489, 9.14], [7.86, 1.139, 11.372], [7.773, 0.113, 7.873], [3.678, 1.236, 9.329], [8.379, 9.39, 5.703], [5.27, 8.198, 13.767], [7.14, 9.61, 6.76], [4.124, 10.233, 6.509], [3.674, 7.267, 7.281], [2.7, 2.192, 14.133], [10.28, 2.947, 6.109], [0.551, 7.604, 10.795], [7.036, 0.183, 12.486], [2.41, 9.894, 11.448], [7.932, 2.69, 10.767], [1.079, 6.77, 12.107], [0.056, 8.493, 7.166], [9.87, 8.713, 5.713], [4.977, 3.518, 10.762], [1.545, 3.567, 12.098], [1.333, 9.04, 10.564], [9.858, 7.606, 13.99], [8.093, 9.568, 12.957], [10.485, 7.078, 17.261], [9.252, 5.818, 6.162], [8.962, 2.128, 6.647], [6.515, 1.179, 13.619], [4.959, 8.598, 12.257], [9.746, 4.379, 5.518], [3.961, 7.389, 8.876], [6.796, 8.162, 7.423], [7.65, 5.815, 6.568], [4.055, 0.388, 8.003], [0.745, 3.134, 7.425], [3.465, 0.186, 10.518], [5.162, 6.698, 21.451], [6.952, 4.563, 17.46], [5.109, 0.575, 17.576], [8.709, 5.715, 17.631], [5.161, 2.814, 22.924], [6.883, 8.451, 18.83], [3.411, 4.11, 22.554], [1.642, 0.345, 17.291], [1.662, 2.815, 22.926], [6.913, 9.361, 22.551], [10.412, 0.331, 21.165], [6.911, 2.86, 20.969], [6.821, 9.789, 17.025], [5.164, 8.066, 22.922], [5.161, 0.006, 22.976], [10.442, 1.774, 17.196], [3.41, 2.859, 20.969], [1.694, 5.745, 17.607], [3.412, 9.361, 22.551], [8.564, 9.558, 19.062], [6.909, 4.11, 22.554], [0.001, 3.051, 18.839], [5.16, 6.964, 19.243], [1.708, 4.31, 19.05], [3.412, 0.332, 21.162], [1.372, 0.274, 12.274], [8.66, 6.696, 21.452], [10.415, 8.111, 20.965], [3.508, 9.795, 17.235], [8.881, 1.708, 19.302], [10.412, 9.358, 22.553], [1.644, 1.729, 19.288], [3.413, 5.583, 21.165], [0.0, 4.518, 17.215], [4.867, 1.659, 19.297], [1.661, 6.696, 21.449], [10.109, 9.642, 17.129], [8.78, 4.245, 19.084], [8.137, 1.558, 15.676], [8.662, 8.065, 22.923], [8.661, 0.007, 22.981], [6.954, 3.239, 18.964], [3.194, 1.821, 17.184], [3.444, 7.002, 17.219], [10.413, 2.858, 20.972], [8.616, 0.57, 17.555], [10.313, 8.417, 18.825], [3.347, 3.068, 18.836], [1.598, 9.463, 18.828], [5.163, 1.447, 21.451], [3.413, 8.11, 20.967], [1.661, 5.256, 22.977], [5.161, 5.256, 22.978], [5.216, 5.683, 17.591], [1.662, 1.446, 21.453], [8.663, 2.816, 22.926], [6.989, 7.113, 17.333], [5.092, 4.22, 19.054], [8.658, 5.256, 22.98], [6.91, 5.582, 21.164], [1.699, 6.955, 19.25], [6.915, 8.111, 20.966], [1.661, 8.065, 22.921], [6.914, 0.334, 21.164], [1.663, 0.006, 22.979], [3.435, 8.397, 18.764], [10.411, 4.11, 22.556], [5.183, 9.521, 19.049], [1.481, 6.624, 14.873], [8.709, 6.994, 19.291], [8.664, 1.448, 21.455], [10.409, 5.583, 21.166], [7.077, 3.629, 14.453], [3.43, 4.48, 17.09], [0.38, 8.406, 15.598], [7.296, 6.281, 13.48], [10.271, 2.29, 13.586], [3.71, 3.066, 15.599], [1.385, 10.179, 15.43], [6.905, 8.224, 15.267], [1.244, 0.979, 14.026], [5.699, 5.757, 15.484], [3.743, 6.636, 14.581], [9.569, 3.358, 15.438], [3.344, 8.854, 12.259], [9.845, 10.303, 11.335], [6.883, 1.639, 17.89], [8.42, 7.609, 12.62]]}, "structure_after_r2SCAN": {"cell_angstrom": [10.5, 10.5, 28.0], "elements": "O O O O O O Si O O O O O Si Si O O Si O O Si O O Si Si O O O Si O Si Si O O O O O Si O O O Si O O Si Si Si O Si Si Si Si Si O O Si Si O O O O O Si O O Si O O O O O O O Hf O Hf Hf O Hf Hf Hf O Hf O O O O O O O Hf Hf O Hf Hf O O O O Hf O O O Hf O O O O Hf O O O O O Hf O O O Hf Hf Hf O Hf O O O Hf Hf O O O O O O O O O O Hf Hf O O O Hf O O O Mg O O Mg O Ca Mg O Ca Ca O Ca O Mg", "tags": "1101110100001111010000111111010101100110101000101111100111111001100000012111212122221221212121112122112121121112211121111222212211221222212111221111111111111111", "positions_angstrom": [[9.251, 3.58, 11.163], [9.54, 8.2, 10.921], [5.738, 10.232, 6.132], [5.303, 7.483, 11.09], [8.298, 5.713, 15.347], [3.344, 4.882, 13.613], [6.43, 6.566, 7.36], [10.222, 5.088, 13.274], [1.25, 0.537, 7.245], [0.655, 1.933, 5.125], [3.642, 8.702, 6.57], [6.142, 5.999, 8.882], [2.808, 3.62, 12.801], [4.936, 6.51, 9.86], [10.068, 1.237, 8.965], [4.766, 2.488, 9.46], [0.728, 7.141, 7.761], [2.225, 1.988, 9.238], [9.621, 7.134, 5.214], [8.644, 1.46, 8.099], [10.139, 5.967, 7.518], [3.02, 0.403, 5.452], [0.383, 6.602, 13.544], [10.414, 3.708, 12.35], [4.002, 3.015, 11.851], [5.262, 2.221, 15.506], [5.845, 9.994, 11.57], [6.953, 5.5, 14.424], [0.461, 9.756, 5.019], [6.642, 2.309, 14.672], [0.999, 1.764, 8.282], [4.374, 5.076, 10.361], [2.16, 6.698, 7.109], [0.903, 7.006, 9.354], [6.533, 3.6, 11.011], [4.944, 6.432, 6.646], [1.363, 0.512, 5.628], [7.906, 2.558, 9.033], [7.886, 1.266, 11.248], [7.773, 0.113, 7.873], [3.7, 1.287, 9.298], [8.379, 9.39, 5.703], [5.31, 8.438, 13.67], [7.14, 9.61, 6.76], [4.124, 10.233, 6.509], [3.674, 7.267, 7.281], [2.513, 2.557, 13.986], [10.28, 2.947, 6.109], [0.569, 7.752, 10.734], [7.018, 0.322, 12.331], [2.445, 9.986, 11.394], [7.896, 2.815, 10.648], [1.085, 6.958, 12.068], [0.056, 8.493, 7.166], [9.87, 8.713, 5.713], [4.933, 3.577, 10.68], [1.455, 3.776, 11.833], [1.384, 9.159, 10.466], [9.796, 7.778, 13.837], [8.081, 9.74, 12.868], [10.321, 7.38, 16.998], [9.252, 5.818, 6.162], [8.962, 2.128, 6.647], [6.391, 1.351, 13.37], [4.997, 8.715, 12.143], [9.746, 4.379, 5.518], [3.961, 7.389, 8.876], [6.796, 8.162, 7.423], [7.65, 5.815, 6.568], [4.055, 0.388, 8.003], [0.745, 3.134, 7.425], [3.538, 0.277, 10.518], [5.014, 7.026, 21.166], [6.811, 4.859, 17.204], [4.983, 0.874, 17.316], [8.564, 6.002, 17.371], [5.013, 3.142, 22.639], [6.742, 8.765, 18.563], [3.264, 4.438, 22.269], [1.529, 0.665, 17.081], [1.514, 3.143, 22.641], [6.765, 9.689, 22.266], [10.264, 0.66, 20.88], [6.764, 3.189, 20.684], [6.706, 10.081, 16.77], [5.016, 8.394, 22.637], [5.014, 0.335, 22.691], [10.297, 2.073, 16.917], [3.262, 3.188, 20.684], [1.547, 6.061, 17.287], [3.264, 9.689, 22.266], [8.416, 9.89, 18.83], [6.762, 4.438, 22.269], [-0.145, 3.373, 18.557], [5.017, 7.291, 18.959], [1.565, 4.622, 18.734], [3.264, 0.661, 20.877], [1.414, 0.38, 12.204], [8.512, 7.025, 21.167], [10.267, 8.439, 20.68], [3.368, 10.112, 16.995], [8.718, 2.042, 19.015], [10.264, 9.686, 22.268], [1.5, 2.039, 18.997], [3.265, 5.911, 20.88], [-0.159, 4.815, 16.93], [4.752, 1.992, 19.012], [1.513, 7.025, 21.164], [9.909, 9.919, 16.852], [8.636, 4.562, 18.822], [8.009, 1.804, 15.387], [8.514, 8.394, 22.638], [8.513, 0.335, 22.696], [6.806, 3.532, 18.689], [3.074, 2.133, 16.922], [3.326, 7.323, 16.921], [10.265, 3.186, 20.687], [8.471, 0.871, 17.298], [10.146, 8.727, 18.564], [3.208, 3.396, 18.563], [1.437, 9.767, 18.556], [5.015, 1.775, 21.166], [3.265, 8.438, 20.682], [1.514, 5.584, 22.692], [5.013, 5.585, 22.693], [5.086, 5.985, 17.325], [1.514, 1.775, 21.168], [8.515, 3.144, 22.641], [6.852, 7.404, 17.062], [4.942, 4.546, 18.781], [8.51, 5.584, 22.695], [6.762, 5.911, 20.879], [1.57, 7.266, 18.945], [6.767, 8.439, 20.681], [1.513, 8.393, 22.636], [6.766, 0.663, 20.878], [1.515, 0.334, 22.694], [3.3, 8.693, 18.49], [10.263, 4.439, 22.27], [5.05, 9.844, 18.784], [1.377, 6.739, 14.823], [8.554, 7.314, 19.009], [8.516, 1.776, 21.17], [10.262, 5.911, 20.881], [6.956, 3.851, 14.153], [3.306, 4.796, 16.792], [0.24, 8.691, 15.415], [7.201, 6.443, 13.156], [10.184, 2.461, 13.334], [3.623, 3.389, 15.366], [1.278, 10.415, 15.242], [6.99, 8.513, 15.076], [1.176, 1.23, 13.88], [5.567, 5.958, 15.202], [3.647, 6.926, 14.387], [9.433, 3.598, 15.186], [3.365, 8.916, 12.183], [9.875, 10.46, 11.312], [6.742, 1.959, 17.579], [8.385, 7.774, 12.441]]}, "run_times": ["melt and quench of 2 cells with the learned potential PET-MAD, 64 runs (160 atoms): 2,110 to 10,808 s each on 4 vCPUs (AMD EPYC, Intel Xeon).", "r²SCAN relaxation, 128 runs (160 atoms): 82 to 822 s each on 16 vCPUs (AMD EPYC, Intel Xeon).", "HSE06 single point, 4 runs (160 atoms): 378 to 899 s each on 16 vCPUs (AMD EPYC, Intel Xeon)."]}